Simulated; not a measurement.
{"formula": "Ra2LuPaO6", "space_group": "Fm-3m", "property": "refractive index and optical absorption", "method": {"name": "r²SCAN by independent particles, moved to HSE06's gap, without excitons, local fields, phonons or spin–orbit coupling", "program": "dft", "known_error": "In our tests on 54 crystals with direct gaps over 1.2 eV, it missed the refractive index measured below the gap by 3% on average, while Abbe numbers were about a quarter too high, and absorption near the edge was often only half the measured."}, "notes": ["If p, d or f levels of Pa form a band edge, spin–orbit coupling mixes them, which can brighten a weak or forbidden transition, though not one that parity forbids. r²SCAN misplaces the f levels of Pa, so the transitions from or to them are unreliable.", "r²SCAN puts lutetium's filled 4f level too high, so it may form the valence top here or mix into it, where a real crystal's doesn't.", "The onsets share the error of HSE06's gap. In our three tests on gaps that end in an empty f level, HSE06 without spin–orbit coupling lay 0 to 1.1 eV above the measured optical gap.", "The remaining notes are on the crystal's structure and ground state.", "Nearly all the compounds of Ra from which the hull is built are copies of like elements' compounds, so a missing competing phase is likelier than usual.", "Few compounds of Pa have been made, so a missing competing phase is likelier than usual.", "Where empty 5f levels set the gap, that in r²SCAN can be far narrower than a hybrid functional's, and we haven't tested it against measurement.", "With spin–orbit coupling a gap in r²SCAN is usually too narrow, so it needn't be nearer the real one than the gap without."], "caution": "Some of these results are doubtful; see the notes after them.", "structure": {"cell": {"a": 8.79}, "sites": [["Ra", "8c", 0.25, 0.25, 0.25], ["Lu", "4a", 0, 0, 0], ["Pa", "4b", 0.5, 0.5, 0.5], ["O", "24e", 0.2519, 0, 0]], "relaxed_in": "r²SCAN", "starting_structure": "a guess, made by putting other elements into another crystal's structure, with its cell estimated from like compounds, by learned potentials and a fit to DFT's volumes"}, "values": {"refractive_index_at_long_wavelengths": 1.95, "electronic_permittivity": 3.81, "refractive_index_at_589_nm": 1.98, "abbe_number": 49, "onset_of_direct_absorption_at_1_per_μm_eV": 6.07, "onset_above_band_gap_eV": 0.7, "onset_of_direct_absorption_at_10_per_μm_eV": 6.27, "direct_absorption_at_589_nm_per_μm": 0, "efficiency_of_an_ideal_solar_cell_0.5_μm_thick_by_direct_absorption_percent": 0.0}, "ground_state": {"method": "r²SCAN", "program": "dft", "energy_above_hull_meV_per_atom": 0, "magnetic_order": "none"}, "notes_on_the_results": {"notes": ["Every transition is moved up by 1.76 eV, which makes the least direct gap 5.43 eV, as in HSE06. The band gap in HSE06 is 5.37 eV, and without phonons nothing is absorbed between the two.", "The transition across r²SCAN's least direct gap, at X, is forbidden or nearly so: its Kane energy 2|p|²/m is under 0.01 eV. No transition at that point up to 3.0 eV higher has a mean Kane energy of 1 eV.", "Direct absorption that is under 1 per μm, but can still matter in a thick piece, begins at the least direct gap of 5.43 eV.", "Up to 12 eV, the mean ε₂, smoothed by 0.1 eV, has peaks of 4.0 at 7.7 eV, 7.9 at 9.4 eV and 3.4 at 11.4 eV.", "Spin–orbit coupling, which is left out, narrows the least direct gap by 0.28 eV, and may move the onsets by as much."]}, "run_times": {"this_property": ["HSE06 single point with band energies (10 atoms, 3×3×3 k-mesh, bands at 5 k-points): 75 s on 16 vCPUs (AMD EPYC).", "r²SCAN single point with independent-particle optics, 2 runs (10 atoms, 5×5×5 k-mesh): 20 s (1 k-point for the optics, 47 empty bands) and 91 s (62 empty bands, k·p interpolation between the k-points) on 4 vCPUs (Intel Xeon).", "Together these used 27 vCPU-minutes."]}}